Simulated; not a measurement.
{"formula": "SrBiO3", "space_group": "P2_1/c", "property": "point defect", "of": {"defect": "C on O's site", "site": ["O", "4e", 0.2345, 0.6932, 0.4476]}, "method": {"name": "HSE06 supercell at one k-point, with the atoms held where r²SCAN left them after a search in PBEsol, and corrected for its size", "program": "VASP 6.6.1, with our DFT code for the band gap and the permittivities, and pydefect 0.10.1 for the correction", "known_error": "Only two deep acceptors' levels were checked, which were 0.06 and 0.13 eV deeper than measured."}, "notes": ["Only the nearest neighbours are listed, so longer bonds may be left out.", "The remaining notes are on the crystal's structure and ground state.", "With spin–orbit coupling a gap in r²SCAN is usually too narrow, so it needn't be nearer the real one than the gap without."], "caution": "Some of these results are doubtful; see the notes after them.", "values": {"host_band_gap_eV": 1.19, "stable_charges": null, "transition_levels": [{"charges": "+2/-2", "above_valence_band_eV": null, "below_conduction_band_eV": null}]}, "structure": {"cell": {"a": 5.947, "b": 6.128, "c": 10.363, "beta": 124.94}, "sites": [["Sr", "4e", 0.2366, 0.0502, 0.7507], ["Bi", "2a", 0, 0, 0], ["Bi", "2d", 0.5, 0, 0.5], ["O", "4e", 0.1298, 0.2154, 0.4413], ["O", "4e", 0.2345, 0.6932, 0.4476], ["O", "4e", 0.3419, 0.0417, 0.2376]], "relaxed_in": "r²SCAN", "starting_structure": "a measured one from the Crystallography Open Database"}, "ground_state": {"method": "r²SCAN", "program": "our DFT code", "energy_above_hull_meV_per_atom": 0, "magnetic_order": "none"}, "notes_on_the_results": {"notes": ["Charges from +2 to −2 were calculated, in a supercell of 80 atoms whose images lie 11.9 Å apart. There, at one mean-value k-point, away from Γ, VASP relaxed 17 defect structures with PBEsol, and then, with r²SCAN, the best at each charge that the defect held. A relaxation stops, often at its first step in the second functional, once it is predicted to gain under 4 meV more in the first or 8 meV in the second, and that gain is counted. One that runs out of steps may have up to 50 meV left. The size correction (after Kumagai and Oba) uses a static permittivity of 26 to 37 by axis. Of three sites it is on the one that is lowest at a charge of −2, by 0.03 and 0.07 eV in PBEsol. Its other charges were started only there, and on another site its levels may differ.", "VASP then ran HSE06 on four of the defect's structures and on the perfect cell, with the atoms held. Those are the states that were stable in r²SCAN or might become so, and the hybrid hasn't tested any other charge. The valence-band top is the perfect cell's highest level, moved by r²SCAN's step from its k-point to the true top, and the gap of 1.2 eV is HSE06's by our DFT code. These values leave out spin–orbit coupling, which narrows the ground state's gap by 0.10 eV.", "The study in r²SCAN has these doubts. At a charge of 0 the search missed a lower structure, that of the next charge, so its energy and levels aren't settled. That charge may be the lowest in mid-gap, so the energy there isn't settled. Whether a charge more negative than +1 is stable isn't known, since that turns on an energy that this method can't give. The hybrid ran only on its structures, so a level beside a charge of 0 isn't settled here either.", "As the Fermi level rises through the gap, the defect's charge seems to go from +2 to −2. (+2/−2) isn't settled: at a charge of +1, not every starting structure settled in the search for a distortion that traps its electron. Whatever that state's energy, the charges +2 and 0 cross 1.03 eV above the valence-band top and 0.16 eV below the conduction-band bottom. The charge of −2 may not be stable at all, since the state at a charge of +1 may lie lower.", "Counting from the valence-band top, the study from r²SCAN's energies, in the same gap, has (+2/−1) unsettled at 0.87 eV; (−1/−2) at 0.89 eV. Not all of that study's levels are settled.", "At a charge of −2, it has 2 O at 1.27 to 1.34 Å and 1 Sr at 2.56 Å, where O had 2 Bi at 2.12 to 2.31 Å and 1 Sr at 2.53 Å, and lies 1.8 Å off the site, and one O atom has moved 1.4 Å off its site. At a charge of +2, it has 2 O at 1.27 to 1.35 Å and 1 Sr at 2.64 Å, where O had 2 Bi at 2.12 to 2.31 Å and 1 Sr at 2.53 Å, and lies 1.9 Å off the site, and one O atom has moved 1.3 Å off its site.", "At a charge of −2, HSE06 leaves a force of 1.3 eV/Å, net of any in the perfect cell, on an atom, so that state might gain up to some tenths of an eV by relaxing.", "Not every starting structure settled in the search for a distortion that traps an electron at a charge of +2, so a lower state at a charge of +1 may have been missed.", "These further numbers aren't settled. By HSE06's own states, at +2, 0, −1 and −2, (+2/−2) lies 0.36 eV below the conduction-band bottom.", "The remaining notes are on the crystal's structure and ground state.", "Learned potentials relaxed some other structures of this formula and put them higher, and DFT didn't calculate them, so one may still be lower.", "At its size, the gap in r²SCAN is typically 20 to 40% too narrow, by our tests, and can be under half the real one."]}, "run_times": {"this_property": ["Our DFT code, r²SCAN single point (20 atoms, 126 k-points): 7 s on 16 vCPUs (AMD EPYC).", "Our DFT code, HSE06 single point with band energies (20 atoms, 60 k-points, bands at 6 k-points): 3.0 min on 16 vCPUs (AMD EPYC).", "Our DFT code, r²SCAN single point with band energies (20 atoms, 75 k-points, bands at 4 k-points): 14 s on 4 vCPUs (AMD EPYC).", "Our DFT code, r²SCAN DFPT Γ-point phonons, permittivity and Born charges with their ground state (20 atoms, 72 k-points, further k-points of its own for the field's response): 92 s on 16 vCPUs (AMD EPYC).", "pydefect, finite-size charge corrections, 20 runs: 2 to 3 s each on 4 vCPUs, summing to 45 s.", "Its runs, timed or not, include those on the perfect crystal, and the semilocal search for the defect's structures."]}}